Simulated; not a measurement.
{"formula": "BaCu2As4", "space_group": "Fddd", "property": "orbital make-up of the electronic states", "method": {"name": "r²SCAN, with Löwdin's projections of the states", "program": "our DFT code", "known_error": "In our tests on 61 crystals, our DFT code and VASP agreed within 0.05 eV on a centre and 1 point on a share nine times in ten, but another choice of orbitals often changes a share by 10 to 60% of itself, and typically moves a centre by 0.1 eV, or by 0.3 for an early metal's d and 0.7 for a metal's p."}, "notes": ["Our DFT code projects the states on free atoms' orbitals, made orthogonal by Löwdin's method, and our own script averages over energy, so counts and shares are approximate.", "A shell's centre is the mean energy of the middle 80% of its filled states, over all its element's atoms, and its marks are the means around their 10% and 90% points. Its count includes its share of the bonds, so a formally empty shell has one too.", "Energies are from the Fermi level, and states are counted down to −12 eV, or −17 for Ba 5p, As 4s and As 4p. A shell may have gaps between its marks, so its centre is a mean and needn't be a level. Weight in a distant band can pull a mark far out, and the centre too.", "Densities of states are of both spins, and are converged to about 5%, except beside narrow peaks and in dips. Those at the Fermi level are averaged over about 0.1 eV, so beside a steep edge they take in its tail.", "The rest of the states lies in shells that aren't named, such as most elements' outer s, or in no orbital, as between the atoms. Most metals' empty p shells aren't projected on, so their neighbours' counts and shares take in part of that weight.", "The empty d shell of Ba is projected on for the shares, and not for the counts.", "The d shell of Ba is wide enough to take in part of the neighbours' states, so its weight at the Fermi level can be too high.", "These states are calculated without spin–orbit coupling, which would split Ba 5p."], "structure": {"origin_choice": 2, "cell": {"a": 5.827, "b": 10.569, "c": 20.245}, "sites": [["Ba", "8a", 0.125, 0.125, 0.125], ["Cu", "16g", 0.125, 0.125, 0.4994], ["As", "32h", 0.0606, 0.31, 0.568]], "relaxed_in": "r²SCAN", "starting_structure": "a calculated one, made by putting other elements into a structure from the Materials Project or the Crystallography Open Database and relaxing it with the learned potential PET-OMat"}, "values": {"filled_shells": {"Ba 5p": {"electrons_per_atom": 6.0, "centre_eV": -14.03, "lower_mark_eV": -14.5, "upper_mark_eV": -13.0}, "Cu 3d": {"electrons_per_atom": 9.7, "centre_eV": -3.23, "lower_mark_eV": -4.3, "upper_mark_eV": -1.9}, "As 4s": {"electrons_per_atom": 1.7, "centre_eV": -11.35, "lower_mark_eV": -13.9, "upper_mark_eV": -5.5}, "As 4p": {"electrons_per_atom": 3.8, "centre_eV": -3.66, "lower_mark_eV": -7.6, "upper_mark_eV": -1.0}}, "states_at_the_fermi_level_per_eV_per_atom": 0.24, "mean_states_per_eV_per_atom_in_ranges_from_the_fermi_level": {"−1.5 to 0 eV": 0.41, "−0.3 to 0 eV": 0.31, "0 to 0.3 eV": 0.15, "0 to 1.5 eV": 0.27}, "shares_at_the_fermi_level_percent": {"As 4p": 64, "Cu 3d": 14, "Ba 5d": 10, "As 4s": 7, "the rest": 6}, "states_at_the_fermi_level_per_eV_per_atom_of_its_element": {"Ba 5d": 0.16, "Cu 3d": 0.11, "As 4s": 0.028, "As 4p": 0.27}}, "ground_state": {"method": "r²SCAN", "program": "our DFT code", "energy_above_hull_meV_per_atom": 0, "magnetic_order": "none"}, "notes_on_the_results": {"notes": ["Within 1.5 eV of the Fermi level the density of states, per eV and atom and averaged over about 0.1 eV, is highest (0.70) at −1.30 eV. Within 1.5 eV of the Fermi level it is lowest (0.13) at +0.20 eV."]}, "run_times": {"this_property": ["Our DFT code, r²SCAN single point with density of states, 2 runs (14 atoms, 7×7×7 k-mesh, 13×13×13 k-mesh for the density of states): 94 s to 2.1 min each on 16 vCPUs (Intel Xeon).", "Of these, the runs added for the analysis of the shells (methods run: r²SCAN) used 33 vCPU-minutes.", "Of these, the runs added for the analysis of the Fermi level (methods run: r²SCAN) used 25 vCPU-minutes.", "A calculation may also rest on runs that weren't added for it."]}}